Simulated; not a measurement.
{"formula": "MnAg2Zn4", "space_group": "Cmmm", "property": "optical response and colour of a metal", "method": {"name": "r²SCAN", "program": "dft", "known_error": "In our tests on 21 metals, its reflectance near 633 nm missed the measured one by 4 percentage points in the median, but by 19 to 28 in copper, TiN and AuAl₂, and in an earlier test by 38 in VN."}, "notes": ["The spectrum is that of independent particles, without local fields or spin–orbit coupling. The free electrons' damping isn't calculated, but taken as 0.1 eV. The transitions between bands are smeared by 0.1 eV, and their lifetimes, which would smooth peaks and dips, are left out.", "A reflectance is a flat surface's at normal incidence, and the colour is that of its mirror reflection in daylight. They and ε are means over polarisations. The film is free-standing and has that mean ε, and the sunlight is AM1.5G. The sphere is far smaller than the wavelength, and a value for a range is a mean over photon energy. The dip is the lowest clear local minimum from 390 to 750 nm, and its place is only rough.", "r²SCAN puts the filled d bands of Ag too high, so any transitions from them begin too low, in a true metal by some tenths of an eV. These are the figures of the magnetic order that is given, and can change much with that order. The plasma energy and colour can be far off if the moments are false.", "The lowest plasmon is taken as the first energy at which ε₁ rises through zero with an ε₂ under 2, or under 5 if that zero is sharp. The strongest peak of energy loss can lie far higher. Over 8 eV ε₁ often grazes zero, so the plasmon can be many eV wide, and another zero could have counted. Its energy hasn't been tested against measurement.", "The remaining notes are on the crystal's structure and ground state.", "r²SCAN can give a metal moments that are too large, or that the real one lacks, and can choose the wrong order."], "caution": "The crystal's structure or ground state is in some doubt; see the notes after the results.", "values": {"unscreened_plasma_energy_of_free_electrons_eV": 7.04, "least_unscreened_plasma_energy_over_polarisations_eV": 6.98, "polarisation_of_plasmon_and_onset": "none, as they are those of the mean ε", "lowest_plasmon_eV": 10.96, "interband_onset_eV": null, "reflectance_percent": {"450 nm": 71, "550 nm": 64, "633 nm": 65, "650 nm": 65}, "permittivity_at_633_nm": {"ε1": -10, "ε2": 22}, "dip_in_reflectance": {"wavelength_nm": 520, "reflectance_percent": 63}, "interband_ε2": {"0.5 eV": 71, "0.75 eV": 45, "1 eV": 31, "1.25 eV": 23, "1.5 eV": 20, "2 eV": 21, "3 eV": 10, "5 eV": 3.8}, "plasmonic_quality_−ε1/ε2_at_633_nm": 0.47, "colour_CIELAB": {"L*": 84, "a*": 3, "b*": -4, "C*": 5}, "sunlight_absorbed_by_an_opaque_piece_percent": 27, "daylight_through_a_10_nm_film_percent": 20, "width_of_hyperbolic_range_eV": 0.0, "absorption_of_a_small_sphere_in_water_um2_per_um3": {"400 to 700 nm": 13, "700 to 1350 nm": 3.9}, "mean_interband_ε2_from_800_to_2500_nm": 34}, "structure": {"cell": {"a": 2.831, "b": 27.046, "c": 2.794}, "sites": [["Mn", "2a", 0, 0, 0], ["Ag", "4j", 0, 0.2958, 0.5], ["Zn", "4i", 0, 0.133, 0], ["Zn", "4j", 0, 0.4325, 0.5]], "relaxed_in": "r²SCAN", "starting_structure": "a calculated one from the Alexandria database"}, "ground_state": {"method": "r²SCAN", "program": "dft", "energy_above_hull_meV_per_atom": 62, "magnetic_order": "ferromagnetic", "kind_of_order_is_decided_in_this_method": false}, "notes_on_the_results": {"notes": ["The free electrons' plasma energy is 7.04 eV (7.1 along a, 7.1 along b and 7.0 along c). With the transitions between bands, the lowest plasmon lies at 10.96 eV, where the mean ε₁ rises through zero and ε₂, with the free electrons' part, is 1.3.", "The mean ε₂ of the transitions between bands is already over 1 at 0.3 eV, the lowest energy that is looked at, so no onset is given. A clear window, in which it stays under 1 just above the plasmon, is looked for only where the plasmon lies under 5 eV.", "At 633 nm, depending on the polarisation, it reflects 62% along a, 69% along b and 64% along c, a contrast of 7 points.", "The absorption of a small sphere of it in water has no strong, clear peak between 0.5 and 5 eV, but rises to 138 μm² per μm³ by 5 eV. The sphere's plasmon needs ε₁ near −3.5 and a small ε₂.", "The remaining notes are on the crystal's structure and ground state.", "The magnetic order is undecided, since the lowest states are too close to rank with confidence."]}, "run_times": {"this_property": ["r²SCAN single point with independent-particle optics (7 atoms, 1,120 k-points, 92 bands, k·p interpolation between the k-points, spin-polarised): 1.7 min on 16 vCPUs (Intel Xeon)."]}}